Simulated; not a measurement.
{"formula": "C8H4ClNO2", "space_group": "Pna2_1", "property": "band gap", "method": {"name": "HSE06, without phonons or spin–orbit coupling, but for the values that name the coupling", "program": "dft", "known_error": ""}, "notes": ["HSE06's band edges were sought on its k-mesh, at points where the ground state's bands lie at or near their edges, and where its own levels pointed to a narrower gap. So a place that symmetry doesn't fix is usually taken from those bands, and is only rough.", "Coordinates of k are in the reciprocal axes of the conventional cell."], "caution": "The crystal's structure or ground state is in some doubt; see the notes after the results.", "values": {"band_gap_eV": 2.63, "gap_type": "direct", "valence_top_at": "near k = (0.5, 0.5, 0.45)", "conduction_bottom_at": "near k = (0.5, 0.5, 0.45)", "least_direct_gap_eV": 2.63, "band_gap_with_spin_orbit_eV": 2.63}, "structure": {"cell": {"a": 24.754, "b": 5.541, "c": 4.966}, "sites": [["C", "4a", 0.036, 0.1874, 0.0047], ["C", "4a", 0.0744, 0.9632, 1], ["C", "4a", 0.0957, 0.2308, 0.6609], ["C", "4a", 0.1113, 0.0104, 0.776], ["C", "4a", 0.1233, 0.3276, 0.444], ["C", "4a", 0.1542, 0.8784, 0.6737], ["C", "4a", 0.1667, 0.1957, 0.3416], ["C", "4a", 0.1811, -0.0262, 0.4523], ["H", "4a", 0.0329, 0.4881, 0.7441], ["H", "4a", 0.1116, 0.4978, 0.3537], ["H", "4a", 0.1663, 0.708, 0.7621], ["H", "4a", 0.1894, 0.2652, 0.1724], ["O", "4a", 0.0008, 0.2258, 0.1708], ["O", "4a", 0.0717, 0.7969, 0.1563], ["N", "4a", 0.0515, 0.3294, 0.7968], ["Cl", "4a", 0.233, 0.811, 0.3013]], "relaxed_in": "r²SCAN+rVV10", "starting_structure": "a measured one from the Crystallography Open Database"}, "ground_state": {"method": "r²SCAN+rVV10", "program": "dft", "energy_above_hull_meV_per_atom": 297, "band_gap_eV": 1.83, "magnetic_order": "none"}, "notes_on_the_results": {"notes": ["Spin–orbit coupling doesn't change the gap in r²SCAN on this structure, and so is taken not to change HSE06's.", "The remaining notes are on the crystal's structure and ground state.", "The crystal's relaxation moved far from the starting structure.", "Its volume ends 7% smaller than in the measured structure from which it began. The calculation leaves out thermal and zero-point expansion."]}, "run_times": {"this_property": ["HSE06 single point with band energies (64 atoms, 18 k-points, bands at 9 k-points): 94 s on 32 vCPUs (Intel Xeon).", "r²SCAN single point, 2 runs (64 atoms): 14 s (18 k-points) and 39 s (60 k-points) on 16 vCPUs (Intel Xeon).", "r²SCAN single point with band energies, 3 runs (64 atoms, 18 k-points): from 32 s (bands at 34 k-points) to 73 s (bands at 23 k-points) on 16 vCPUs (Intel Xeon), summing to 2.6 min.", "r²SCAN+SOC single point with band energies (64 atoms, 18 k-points, with a search for the band edges over many further k-points): 3.5 min on 16 vCPUs (Intel Xeon).", "Together these used 2.7 vCPU-hours.", "Of these, the runs added for a study of the band edges with spin–orbit coupling (methods run: r²SCAN, r²SCAN+SOC) used 1.8 vCPU-hours.", "A calculation may also rest on runs that weren't added for it."]}}